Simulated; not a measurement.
{"formula": "Ba3FeUS6", "space_group": "R-3c", "property": "magnetic ground state among collinear orders", "method": {"name": "r²SCAN+rVV10", "program": "dft", "known_error": "On compounds of Ce, Yb and the actinides in our tests, it told rightly whether a magnet has a net moment or is an antiferromagnet in 29 of 41, and gave moments to 30 of 43 that have no magnetic order."}, "notes": ["The moments are spins alone, and a site's is that within a sphere whose radius is about 0.4 of its atom's shortest bond.", "The values with spin–orbit coupling rest on a further run, with no atom moved and the spins started along c. All the others leave it out.", "A partly filled 5f shell has several states in r²SCAN, and a calculation can end in one that is up to 0.1 eV per atom above the lowest, with another gap and another ranking of the magnetic orders.", "The moments on uranium are the spins alone, without the orbital moment, which opposes the spin and is usually as large or larger. The real moments on uranium, and their order, may be quite different, or they may vanish.", "The fillings of the 5f orbitals in these states weren't compared, so some of the difference between them may not be a coupling of the spins.", "r²SCAN puts the filled 5f levels of uranium too high and the empty ones too low, so the real gap may be much wider than r²SCAN's."], "caution": "Some of these results are doubtful; see the notes after them.", "values": {"magnetic_order": "antiferromagnetic", "kind_of_order_is_decided_in_this_method": false, "net_moment_μB_per_formula_unit": 0.0, "site_moments_μB": {"Fe": [3.5, -3.5], "U": [1.9, -1.9], "S": [0.07, -0.07]}, "with_spin_orbit": {"sizes_of_spin_moments_μB": {"Fe": 3.49, "U": 1.78}}, "without_it_on_the_same_k_points": {"sizes_of_spin_moments_μB": {"Fe": 3.5, "U": 1.9}}, "list_of_orders_from_another_structure_or_filling": [{"order": "the ground state's order (spins opposed in all of the Fe–U pairs at 3.34 Å, none of the U–U pairs at 6.69 Å and 1/3 of the Fe–U pairs at 7.05 Å)", "energy_meV_per_magnetic_atom": -92}, {"order": "spins opposed in half of the Fe–U pairs at 3.34 Å, all of the U–U pairs at 6.69 Å and half of the Fe–U pairs at 7.05 Å", "energy_meV_per_magnetic_atom": -72}, {"order": "spins opposed in none of the Fe–U pairs at 3.34 Å, none of the U–U pairs at 6.69 Å and 2/3 of the Fe–U pairs at 7.05 Å", "energy_meV_per_magnetic_atom": -51}, {"order": "Fe opposed to U (spins opposed in all of the Fe–U pairs at 3.34 Å, none of the U–U pairs at 6.69 Å and all of the Fe–U pairs at 7.05 Å)", "energy_meV_per_magnetic_atom": -18.6}, {"order": "parallel spins", "energy_meV_per_magnetic_atom": 0}]}, "structure": {"cell": {"a": 12.07, "c": 13.343}, "sites": [["Ba", "18e", 0.3788, 0, 0.25], ["Fe", "6b", 0, 0, 0], ["U", "6a", 0, 0, 0.25], ["S", "36f", 0.026, 0.1794, 0.3852]], "relaxed_in": "r²SCAN+rVV10", "starting_structure": "a calculated one from the Materials Project"}, "ground_state": {"method": "r²SCAN+rVV10", "program": "dft", "energy_above_hull_meV_per_atom": 0}, "notes_on_the_results": {"notes": ["By their coarse meshes of k-points, the list's energies can be several meV off.", "The runs in the list of orders had another structure, spin state or filling of the orbitals than the ground state, so their energies don't measure the coupling of its spins.", "The magnetic order is undecided, since the lowest states are too close to rank with confidence. One of them has a net moment of 2.0 μB per formula unit, and the values are for another. Spins are opposed in all of the Fe–U pairs at 3.34 Å.", "This is the lowest state found from 13 collinear starts. The list's distances and energies, per Fe or U atom, are from rougher runs with fewer k-points, on the structure to which parallel spins first relaxed. With the two compared states relaxed and with the full k-points, this state lies 41 meV per Fe or U atom below parallel spins. The gap depends on the order: in r²SCAN+rVV10 and on the same k-points, another state, with a net moment of 2.0 μB per formula unit, has a gap that is 0.09 eV narrower. The list leaves out further states, from −34 up. In the list, the states at −18.6 and 0 are metals.", "Parallel spins gain 56 meV per Fe or U atom on leaving the crystal's symmetry, under which the electrons share a degenerate level's orbitals equally. That comes from filling some of those orbitals rather than others, together with the distortion, and mostly from the filling if the atoms hardly move. The comparison of the orders allows for it.", "In its magnetic order, a distortion shifts atoms by up to 0.03 Å, which is averaged out in the structure that is given. Before that averaging, U has 6 S (2 at 2.69, 2 at 2.72 and 2 at 2.73 Å).", "The ground state's band edges weren't searched for again with spin–orbit coupling, so its gap with that may be too wide."]}}